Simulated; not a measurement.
{"formula": "Fe2TiSi", "space_group": "Fm-3m", "property": "Seebeck coefficient against doping and temperature", "of": {"carriers": "holes"}, "method": {"name": "Boltzmann equation at a constant relaxation time, on HSE06's bands with spin–orbit coupling", "program": "The DFT code and BoltzTraP2 26.3.1", "known_error": "In our tests on 16 doped crystals with gaps under 1 eV in r²SCAN, it missed 66 measured coefficients by 20 μV/K in the median, and nine in ten by under 70. Our tests had bands that were fitted to HSE06's levels at fewer k-points."}, "notes": ["In an intermetallic compound of a transition metal, HSE06 can make the gap far too wide.", "Each mass is that of one parabolic band with as many holes and the same conductivity or Seebeck coefficient.", "While one sign of carrier conducts, the coefficient depends on how the relaxation time changes with energy, and not on its length. The second set of values has scattering in proportion to the density of states, which in doped crystals missed measurements by more, nearly always falling short, and sometimes had the wrong sign.", "The highest power factor is sought among the dopings of 10¹⁷ to 10²¹ per cm³ that give the coefficient the carriers' own sign, and leave the Fermi level within 0.5 eV of the gap.", "Doping only moves the Fermi level in the static crystal's bands, which is crude at 10²¹ per cm³. Phonon drag and polarons are left out, and whether the crystal can be so doped or so heated isn't calculated.", "The remaining notes are on the crystal's structure and ground state.", "In an intermetallic compound, boride, carbide or silicide of a transition metal, the gap in r²SCAN can be too wide as well as too narrow."], "structure": {"cell": {"a": 5.644}, "sites": [["Fe", "8c", 0.25, 0.25, 0.25], ["Ti", "4a", 0, 0, 0], ["Si", "4b", 0.5, 0.5, 0.5]], "relaxed_in": "r²SCAN", "starting_structure": "a calculated one from the Materials Cloud three-dimensional crystals database, as copied in the data set Massive Atomic Diversity"}, "values": {"net_doping_per_cm3": [1e+18, 1e+19, 1e+20, 1e+21], "seebeck_coefficient_microvolt_per_K": {"300 K": [518, 323, 148, 41], "600 K": [617, 420, 229, 80], "900 K": [674, 476, 282, 116]}, "seebeck_coefficient_with_scattering_by_density_of_states_microvolt_per_K": {"300 K": [427, 241, 101, 17], "600 K": [547, 351, 171, 37], "900 K": [607, 409, 218, 58]}, "conductivity_over_relaxation_time_1e18_per_ohm_m_s": {"300 K": [0.044, 0.44, 4.3, 37], "600 K": [0.042, 0.42, 4.1, 36], "900 K": [0.039, 0.39, 3.8, 34]}, "undoped_seebeck_coefficient_microvolt_per_K": {"900 K": 590}, "undoped_seebeck_coefficient_with_scattering_by_density_of_states_microvolt_per_K": {"900 K": 888}, "undoped_conductivity_over_relaxation_time_1e18_per_ohm_m_s": {"900 K": 9.9e-05}, "undoped_carriers_of_each_sign_per_cm3": {"900 K": 1900000000000000.0}, "fermi_level_below_the_valence_band_top_eV": {"300 K": [-0.08, -0.02, 0.07, 0.27], "600 K": [-0.23, -0.11, 0.03, 0.26], "900 K": [-0.4, -0.22, -0.03, 0.23]}, "conductivity_mass_in_electron_masses": {"300 K": [0.64, 0.64, 0.65, 0.76], "600 K": [0.68, 0.68, 0.69, 0.79], "900 K": [0.72, 0.72, 0.73, 0.84]}, "seebeck_mass_in_electron_masses": {"300 K": [1.2, 1.2, 1.3, 1.4], "600 K": [1.3, 1.3, 1.3, 1.4], "900 K": [1.4, 1.4, 1.4, 1.4]}, "highest_power_factor_over_relaxation_time_1e10_W_per_m_K2_s": {"300 K": 9.6, "600 K": 27, "900 K": 47}, "doping_at_that_power_factor_per_cm3": {"300 K": 1e+20, "600 K": 4e+20, "900 K": 7e+20}, "seebeck_coefficient_at_that_power_factor_microvolt_per_K": {"300 K": 126, "600 K": 135, "900 K": 139}, "gap_of_these_bands_eV": 1.91}, "ground_state": {"method": "r²SCAN", "program": "dft", "energy_above_hull_meV_per_atom": 0, "magnetic_order": "none"}, "notes_on_the_results": {"notes": ["HSE06's levels were calculated at every k-point. A rough fit to them, from r²SCAN's bands, served only to choose the first of those k-points.", "The bands have a gap of 1.91 eV, against a gap of 0.77 eV in r²SCAN with spin–orbit coupling.", "Within 0.3 eV of their top, the valence bands have maxima at Γ (one valley) and at Γ (one valley, shared by 2 bands, 0.03 eV lower).", "The sums count the calculated bands' states within 1.2 eV of the band edges, with BoltzTraP2's limit on the Fermi function's argument (fd._FD_XMAX) set to 60. For the second set, our script finds the mean squared velocity at each energy in bins of 0.005 meV, on up to eight randomly shifted k-meshes.", "BoltzTraP2 interpolated the bands from 119 k-points that symmetry leaves distinct, and misses further points near the edges by about 1 meV. As a check, the sums were repeated with those further points in the interpolation, with other random shifts. That changes the given tables of Seebeck coefficients and conductivities by 1% or less, with a coefficient's size taken as at least 86 μV/K and at most 500.", "The undoped values hang on the gap, and the coefficient above all on the assumption that electrons and holes have the same relaxation time. At 900 K they hold only for a perfect crystal, since a real one's defects can outnumber so few carriers. At 300 and 600 K so few carriers cross the gap that they aren't given."]}, "run_times": {"this_property": ["r²SCAN+SOC single point with band energies, 6 runs (4 atoms, 432 k-points): from 8 s (bands at 17 k-points) to 16 s (bands at 97 k-points) on 4 vCPUs (AMD EPYC), summing to 61 s.", "Gaussian-process model of a hybrid's correction to the bands, 5 runs: 1 s each on 4 vCPUs (Intel Xeon), summing to 5 s.", "HSE06+SOC single point with band energies, 5 runs (4 atoms, 6×6×6 k-mesh, light settings): from 32 s (bands at 17 k-points) to 39 s (bands at 22 k-points) on 16 vCPUs, summing to 3.0 min.", "HSE06+SOC single point with band energies, 2 runs (4 atoms, 6×6×6 k-mesh, light settings): 2.9 min (bands at 6 k-points) and 4.1 min (bands at 135 k-points) on 4 vCPUs (Intel Xeon).", "BoltzTraP2, band interpolation and Boltzmann transport, 2 runs (4 atoms, 7 bands): 37 s (119 irreducible k-points) and 39 s (155 irreducible k-points) on 4 vCPUs (AMD EPYC).", "BoltzTraP2, band interpolation and search for valleys (4 atoms, 7 bands, 119 irreducible k-points): 9 s on 4 vCPUs (AMD EPYC).", "Together these used 85 vCPU-minutes."]}}